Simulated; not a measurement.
{"formula": "Mg5In8Sn", "space_group": "I-4", "property": "orbital make-up of the electronic states", "method": {"name": "r²SCAN, with Löwdin's projections of the states", "program": "our DFT code", "known_error": "In our tests on 61 crystals, our DFT code and VASP agreed within 0.05 eV on a centre and 1 point on a share nine times in ten, but another choice of orbitals often changes a share by 10 to 60% of itself, and typically moves a centre by 0.1 eV, or by 0.3 for an early metal's d and 0.7 for a metal's p."}, "notes": ["Our DFT code projects the states on free atoms' orbitals, made orthogonal by Löwdin's method, and our own script averages over energy, so counts and shares are approximate.", "A shell's centre is the mean energy of the middle 80% of its filled states, over all its element's atoms, and its marks are the means around their 10% and 90% points. Its count includes its share of the bonds, so a formally empty shell has one too.", "Energies are from the Fermi level, and states are counted down to −17 eV. A shell may have gaps between its marks, so its centre is a mean and needn't be a level. Weight in a distant band can pull a mark far out, and the centre too.", "Densities of states are of both spins, and are converged to about 5%, except beside narrow peaks and in dips. Those at the Fermi level are averaged over about 0.1 eV, so beside a steep edge they take in its tail.", "The rest of the states lies in shells that aren't named, such as most elements' outer s, or in no orbital, as between the atoms. Most metals' empty p shells aren't projected on, so their neighbours' counts and shares take in part of that weight.", "These states are calculated without spin–orbit coupling, which would split In 5p and Sn 5p."], "caution": "The crystal's structure or ground state is in some doubt; see the notes after the results.", "structure": {"cell": {"a": 9.355, "c": 8.109}, "sites": [["Mg", "2a", 0, 0, 0], ["Mg", "8g", 0.1186, 0.1349, 0.6231], ["In", "8g", 0.0515, 0.3353, 0.9173], ["In", "8g", 0.1536, 0.1891, 0.2536], ["Sn", "2c", 0, 0.5, 0.25]], "relaxed_in": "r²SCAN", "starting_structure": "a calculated one from the Alexandria database"}, "values": {"filled_shells": {"In 5s": {"electrons_per_atom": 1.4, "centre_eV": -5.3, "lower_mark_eV": -8.3, "upper_mark_eV": -1.5}, "In 5p": {"electrons_per_atom": 2.4, "centre_eV": -2.86, "lower_mark_eV": -7.0, "upper_mark_eV": -0.6}, "Sn 5s": {"electrons_per_atom": 1.6, "centre_eV": -6.55, "lower_mark_eV": -9.2, "upper_mark_eV": -1.2}, "Sn 5p": {"electrons_per_atom": 2.3, "centre_eV": -3.37, "lower_mark_eV": -7.0, "upper_mark_eV": -0.8}}, "states_at_the_fermi_level_per_eV_per_atom": 0.36, "mean_states_per_eV_per_atom_in_ranges_from_the_fermi_level": {"−1.5 to 0 eV": 0.41, "−0.3 to 0 eV": 0.29, "0 to 0.3 eV": 0.39, "0 to 1.5 eV": 0.4}, "shares_at_the_fermi_level_percent": {"In 5p": 56, "In 5s": 20, "Sn 5p": 8, "Sn 5s": 2, "the rest": 14}, "states_at_the_fermi_level_per_eV_per_atom_of_its_element": {"In 5s": 0.12, "In 5p": 0.35, "Sn 5s": 0.096, "Sn 5p": 0.39}}, "ground_state": {"method": "r²SCAN", "program": "our DFT code", "energy_above_hull_meV_per_atom": 101, "magnetic_order": "none"}, "notes_on_the_results": {"notes": ["Within 1.5 eV of the Fermi level the density of states, per eV and atom and averaged over about 0.1 eV, is highest (0.48) at −0.45 eV. Within 1.5 eV of the Fermi level it is lowest (0.26) at −0.15 eV.", "The remaining notes are on the crystal's structure and ground state.", "The crystal's relaxation moved far from the starting structure."]}, "run_times": {"this_property": ["Our DFT code, r²SCAN single point with density of states (14 atoms, 6×6×6 k-mesh, 11×11×11 k-mesh for the density of states): 2.2 min on 16 vCPUs (Intel Xeon)."]}}